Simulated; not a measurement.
{"formula": "ScCoRh2C", "space_group": "P4/mmm", "property": "magnetocrystalline anisotropy and orbital moments", "method": {"name": "r²SCAN with spin–orbit coupling, in the projected form, by second variation, summed by tetrahedra", "program": "dft", "known_error": "On 20 ferromagnetic metals in our tests, given their measured structures and orders, it had the measured easy direction for 16 and the anisotropy constant within a factor of two for 10, but another order can reverse its sign. r²SCAN has no unique form for spins that can tilt. On 60 random magnets with small cells, in the DFT code but with smearing, older PAW data and coarser k-meshes, the spin–orbit part in its multicollinear form, which we trust less, differed from the projected form's by a median of 21%, and had the other sign for 6. In the projected form, second variation came within 10% of self-consistent runs for 56 of the 58 of those that had both."}, "notes": ["The anisotropy is for 0 K, and includes the dipolar energy. We haven't tested the orbital moments against measurements.", "The remaining notes are on the crystal's structure and ground state.", "r²SCAN puts the magnetic metals Cr, Fe and Co too low in energy beside many of their compounds, so one that has been made can seem unstable, most of all where that element is among its competing phases.", "r²SCAN can give a metal moments that are too large, or that the real one lacks, and can choose the wrong order."], "values": {"anisotropy_constant_MJ_per_m3": -0.21, "anisotropy_energy_meV_per_magnetic_atom": -0.085, "easy_plane_at_right_angles_to": "c", "direction_is_clear_of_the_k_point_error": true, "orbital_moments_μB": {"spins along c": {"Co": 0.041}, "spins along a": {"Co": 0.016}}}, "structure": {"cell": {"a": 4.089, "c": 3.787}, "sites": [["Sc", "1a", 0, 0, 0], ["Co", "1c", 0.5, 0.5, 0], ["Rh", "2e", 0, 0.5, 0.5], ["C", "1d", 0.5, 0.5, 0.5]], "relaxed_in": "r²SCAN", "starting_structure": "a calculated one from the Alexandria database"}, "ground_state": {"method": "r²SCAN", "program": "dft", "energy_above_hull_meV_per_atom": 122, "magnetic_order": "antiferromagnetic"}, "notes_on_the_results": {"notes": ["In the calculated order, spins are opposed in all of the Co–Co pairs at 3.79 Å and in all at 4.09 Å. The real crystal's pattern can be another.", "Spin–orbit coupling is added to the collinear state by second variation. In r²SCAN the spin moments within atomic spheres are Co ±0.92 μB.", "The spins lie in the plane at right angles to c. Along c they cost 0.085 meV per magnetic atom more, so K = −0.215 MJ/m³, to within about 0.018 from the k-points and how they are summed.", "In meV per magnetic atom, the energy along a less that along c is made of −0.077 from spin–orbit coupling in second variation with smearing, −0.006 from removing the smearing and −0.001 from the dipolar fields between the atoms (without a sample's shape). Half the change in each element's spin–orbit energy is Sc +0.006, Co +0.026, Rh −0.105, C +0.000. That splits what two elements cause together equally between them, and would add up to the first part if second order were exact.", "Orbital moments are means over a site's atoms, projected on orthogonalised (Löwdin) atomic orbitals, in second variation, and positive where parallel to the atom's spin.", "The dipolar part is summed over the spin density of the run without spin–orbit coupling. It leaves out each atom's field on itself, taking an atom to be all the points that lie nearest to it.", "In its projected form, r²SCAN sees the spin density only along the direction that is being tested, so a tilt of the spins away from that direction has no exchange field.", "The finest k-mesh has 2,744 points. The directions' energies are summed on it by tetrahedra, which have no smearing but converge more slowly with the k-mesh. The density, the spin and orbital moments and the elements' shares have a Gaussian smearing of 0.1 eV. The PAW data and the cutoff, of 561 eV, are the defaults of the DFT code."]}, "run_times": {"this_property": ["r²SCAN single point (10 atoms, 7×7×7 k-mesh, spin-polarised): 20 s on 4 vCPUs (Intel Xeon).", "NumPy and SciPy, dipolar sum over the spin density: 5 s on 4 vCPUs (Intel Xeon).", "r²SCAN single point with force-theorem magnetic anisotropy, continued from the converged state (10 atoms, 7×7×7 k-mesh, 14×14×14 k-mesh for the non-self-consistent bands, spin-polarised): 2.6 min on 4 vCPUs (Intel Xeon).", "Together these used 12 vCPU-minutes."]}}